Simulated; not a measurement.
{"series": "Core levels after adsorption of MoF6 on the bare nonpolar faces of hexagonal semiconductors", "what_changes": "the compound", "about": "These values are gathered from the members' own records, and the series may have further members that aren't given here. A pair of members is compared in the methods that have both. The methods disagree on it if two put it in opposite orders, each by more than any stated margin, and it's otherwise too close to tell if one is within that margin. Signs are counted likewise. A percentage is null where the mean size is within the margin. Agreement between methods doesn't show that they're right.", "quantities": [{"quantity": "Mo 3d5/2 binding energy from the clean face's vacuum level, in eV", "methods_and_checks": ["Plane-wave PAW DFT in VASP 6.6.1, as the difference of total energies with and without a core hole, corrected on a surface for the hole's periodic images. Each functional takes the same structure, which r²SCAN+rVV10 in our DFT code relaxed, mostly from a learned potential's proposal. Each element's binding energies are tied to one measured line, so the functionals' agreement on their size shows little, and it's their changes between members that test them. The runs have a frozen core, and on our test molecules r²SCAN's 2p shifts of Al, Si, P and S were on average 6 to 7% larger than all-electron PySCF's, by up to 0.6 eV, and some metals' were off by as large a share or more. A small shift whose initial- and final-state parts nearly cancel can be off by a larger one. A member with unlike atoms of an element gives the sort that its note names. Unless the quantity names an element, that atom can be of another element from one member to the next, as the one that binds comes first. Outside metals each face has its own zero, its vacuum level, so a change of binding energy between faces includes that of their potentials, and spectra wouldn't show it as it stands. Members can differ in their site and coverage, and their own records have the known errors."], "members": [{"member": "bare GaN(10-10)", "note": "3d5/2 of Mo in MoF6, bonded to 6 F, and to N of the surface; its own record has a doubt; its sort is unchecked against measurements. Its energy was slow to settle, probably as electrons drifted into a level that the hole pulls down, so every functional's value may include some or all of that transfer.", "r²SCAN": 237.97, "HSE06": 239.0, "PBEsol": 237.55}, {"member": "bare wurtzite ZnO(10-10)", "note": "3d5/2 of Mo in MoF6, bonded to 6 F, and to O of the surface; its own record has a doubt; its sort is unchecked against measurements. Its energy was slow to settle, probably as electrons drifted into a level that the hole pulls down, so every functional's value may include some or all of that transfer. Its values, but for PBEsol's, are from a second start, which stops sooner, with less transfer of electrons, and where a transfer is real the first may be the better.", "r²SCAN": 239.05, "HSE06": 240.34, "PBEsol": 238.41}], "agreement": {"margin": 0.1, "all methods": {"on_each_member's_sign": {"agree": 2, "disagree": 0}, "on_each_pair's_order": {"agree": 1, "disagree": 0}}, "HSE06 against r²SCAN": {"on_each_member's_sign": {"agree": 2, "disagree": 0}, "on_each_pair's_order": {"agree": 1, "disagree": 0}, "mean_difference": 1.16, "mean_absolute_difference_as_percent_of_the_mean_size": 0.5, "mean_absolute_difference_in_changes_between_members_as_percent_of_their_mean_size": 24.1}, "PBEsol against r²SCAN": {"on_each_member's_sign": {"agree": 2, "disagree": 0}, "on_each_pair's_order": {"agree": 1, "disagree": 0}, "mean_difference": -0.53, "mean_absolute_difference_as_percent_of_the_mean_size": 0.2, "mean_absolute_difference_in_changes_between_members_as_percent_of_their_mean_size": 20.4}}}, {"quantity": "shift from free MoF6's Mo bonded to 6 F, in eV", "methods_and_checks": ["Plane-wave PAW DFT in VASP 6.6.1, as the difference of total energies with and without a core hole, corrected on a surface for the hole's periodic images. Each functional takes the same structure, which r²SCAN+rVV10 in our DFT code relaxed, mostly from a learned potential's proposal. Each element's binding energies are tied to one measured line, so the functionals' agreement on their size shows little, and it's their changes between members that test them. The runs have a frozen core, and on our test molecules r²SCAN's 2p shifts of Al, Si, P and S were on average 6 to 7% larger than all-electron PySCF's, by up to 0.6 eV, and some metals' were off by as large a share or more. A small shift whose initial- and final-state parts nearly cancel can be off by a larger one. A member with unlike atoms of an element gives the sort that its note names. Unless the quantity names an element, that atom can be of another element from one member to the next, as the one that binds comes first. Outside metals each face has its own zero, its vacuum level, so a change of binding energy between faces includes that of their potentials, and spectra wouldn't show it as it stands. Members can differ in their site and coverage, and their own records have the known errors."], "members": [{"member": "bare GaN(10-10)", "note": "3d5/2 of Mo in MoF6, bonded to 6 F, and to N of the surface; counted from free MoF6's Mo bonded to 6 F; its own record has a doubt; its sort is unchecked against measurements. Its energy was slow to settle, probably as electrons drifted into a level that the hole pulls down, so every functional's value may include some or all of that transfer.", "r²SCAN": -5.7, "HSE06": -5.83, "PBEsol": -5.36}, {"member": "bare wurtzite ZnO(10-10)", "note": "3d5/2 of Mo in MoF6, bonded to 6 F, and to O of the surface; counted from free MoF6's Mo bonded to 6 F; its own record has a doubt; its sort is unchecked against measurements. Its energy was slow to settle, probably as electrons drifted into a level that the hole pulls down, so every functional's value may include some or all of that transfer. Its values, but for PBEsol's, are from a second start, which stops sooner, with less transfer of electrons, and where a transfer is real the first may be the better.", "r²SCAN": -4.62, "HSE06": -4.49, "PBEsol": -4.5}], "agreement": {"margin": 0.1, "all methods": {"on_each_member's_sign": {"agree": 2, "disagree": 0}, "on_each_pair's_order": {"agree": 1, "disagree": 0}}, "HSE06 against r²SCAN": {"on_each_member's_sign": {"agree": 2, "disagree": 0}, "on_each_pair's_order": {"agree": 1, "disagree": 0}, "mean_difference": 0.0, "mean_absolute_difference_as_percent_of_the_mean_size": 2.5, "mean_absolute_difference_in_changes_between_members_as_percent_of_their_mean_size": 24.1}, "PBEsol against r²SCAN": {"on_each_member's_sign": {"agree": 2, "disagree": 0}, "on_each_pair's_order": {"agree": 1, "disagree": 0}, "mean_difference": 0.23, "mean_absolute_difference_as_percent_of_the_mean_size": 4.5, "mean_absolute_difference_in_changes_between_members_as_percent_of_their_mean_size": 20.4}}}, {"quantity": "F 1s binding energy from the clean face's vacuum level, in eV", "methods_and_checks": ["Plane-wave PAW DFT in VASP 6.6.1, as the difference of total energies with and without a core hole, corrected on a surface for the hole's periodic images. Each functional takes the same structure, which r²SCAN+rVV10 in our DFT code relaxed, mostly from a learned potential's proposal. Each element's binding energies are tied to one measured line, so the functionals' agreement on their size shows little, and it's their changes between members that test them. The runs have a frozen core, and on our test molecules r²SCAN's 2p shifts of Al, Si, P and S were on average 6 to 7% larger than all-electron PySCF's, by up to 0.6 eV, and some metals' were off by as large a share or more. A small shift whose initial- and final-state parts nearly cancel can be off by a larger one. A member with unlike atoms of an element gives the sort that its note names. Unless the quantity names an element, that atom can be of another element from one member to the next, as the one that binds comes first. Outside metals each face has its own zero, its vacuum level, so a change of binding energy between faces includes that of their potentials, and spectra wouldn't show it as it stands. Members can differ in their site and coverage, and their own records have the known errors."], "members": [{"member": "bare GaN(10-10)", "note": "1s of F in MoF6, bonded to Mo, and to Ga of the surface; the mean of 2 at 689.55 and 1 at 690.23 in r²SCAN; its sort is unchecked against measurements", "r²SCAN": 689.78, "HSE06": 689.78, "PBEsol": 689.76}, {"member": "bare wurtzite ZnO(10-10)", "note": "1s of F in MoF6, bonded to Mo, and to Zn of the surface; its sort is unchecked against measurements", "r²SCAN": 689.76, "HSE06": 689.86, "PBEsol": 689.68}], "agreement": {"margin": 0.1, "all methods": {"on_each_member's_sign": {"agree": 2, "disagree": 0}, "on_each_pair's_order": {"agree": 0, "disagree": 0, "too_close_to_tell": 1}}, "HSE06 against r²SCAN": {"on_each_member's_sign": {"agree": 2, "disagree": 0}, "on_each_pair's_order": {"agree": 0, "disagree": 0, "too_close_to_tell": 1}, "mean_difference": 0.05, "mean_absolute_difference_as_percent_of_the_mean_size": 0.0, "mean_absolute_difference_in_changes_between_members_as_percent_of_their_mean_size": null}, "PBEsol against r²SCAN": {"on_each_member's_sign": {"agree": 2, "disagree": 0}, "on_each_pair's_order": {"agree": 0, "disagree": 0, "too_close_to_tell": 1}, "mean_difference": -0.05, "mean_absolute_difference_as_percent_of_the_mean_size": 0.0, "mean_absolute_difference_in_changes_between_members_as_percent_of_their_mean_size": null}}}, {"quantity": "shift from free MoF6's F bonded to Mo, in eV", "methods_and_checks": ["Plane-wave PAW DFT in VASP 6.6.1, as the difference of total energies with and without a core hole, corrected on a surface for the hole's periodic images. Each functional takes the same structure, which r²SCAN+rVV10 in our DFT code relaxed, mostly from a learned potential's proposal. Each element's binding energies are tied to one measured line, so the functionals' agreement on their size shows little, and it's their changes between members that test them. The runs have a frozen core, and on our test molecules r²SCAN's 2p shifts of Al, Si, P and S were on average 6 to 7% larger than all-electron PySCF's, by up to 0.6 eV, and some metals' were off by as large a share or more. A small shift whose initial- and final-state parts nearly cancel can be off by a larger one. A member with unlike atoms of an element gives the sort that its note names. Unless the quantity names an element, that atom can be of another element from one member to the next, as the one that binds comes first. Outside metals each face has its own zero, its vacuum level, so a change of binding energy between faces includes that of their potentials, and spectra wouldn't show it as it stands. Members can differ in their site and coverage, and their own records have the known errors."], "members": [{"member": "bare GaN(10-10)", "note": "1s of F in MoF6, bonded to Mo, and to Ga of the surface; the mean of 2 at -3.59 and 1 at -2.91 in r²SCAN; counted from free MoF6's F bonded to Mo; its sort is unchecked against measurements", "r²SCAN": -3.37, "HSE06": -3.43, "PBEsol": -3.33}, {"member": "bare wurtzite ZnO(10-10)", "note": "1s of F in MoF6, bonded to Mo, and to Zn of the surface; counted from free MoF6's F bonded to Mo; its sort is unchecked against measurements", "r²SCAN": -3.39, "HSE06": -3.35, "PBEsol": -3.41}], "agreement": {"margin": 0.1, "all methods": {"on_each_member's_sign": {"agree": 2, "disagree": 0}, "on_each_pair's_order": {"agree": 0, "disagree": 0, "too_close_to_tell": 1}}, "HSE06 against r²SCAN": {"on_each_member's_sign": {"agree": 2, "disagree": 0}, "on_each_pair's_order": {"agree": 0, "disagree": 0, "too_close_to_tell": 1}, "mean_difference": -0.01, "mean_absolute_difference_as_percent_of_the_mean_size": 1.5, "mean_absolute_difference_in_changes_between_members_as_percent_of_their_mean_size": null}, "PBEsol against r²SCAN": {"on_each_member's_sign": {"agree": 2, "disagree": 0}, "on_each_pair's_order": {"agree": 0, "disagree": 0, "too_close_to_tell": 1}, "mean_difference": 0.01, "mean_absolute_difference_as_percent_of_the_mean_size": 0.9, "mean_absolute_difference_in_changes_between_members_as_percent_of_their_mean_size": null}}}, {"quantity": "shift from the substrate's own line, of a surface atom that the species has changed, in eV", "methods_and_checks": ["Plane-wave PAW DFT in VASP 6.6.1, as the difference of total energies with and without a core hole, corrected on a surface for the hole's periodic images. Each functional takes the same structure, which r²SCAN+rVV10 in our DFT code relaxed, mostly from a learned potential's proposal. Each element's binding energies are tied to one measured line, so the functionals' agreement on their size shows little, and it's their changes between members that test them. The runs have a frozen core, and on our test molecules r²SCAN's 2p shifts of Al, Si, P and S were on average 6 to 7% larger than all-electron PySCF's, by up to 0.6 eV, and some metals' were off by as large a share or more. A small shift whose initial- and final-state parts nearly cancel can be off by a larger one. A member with unlike atoms of an element gives the sort that its note names. Unless the quantity names an element, that atom can be of another element from one member to the next, as the one that binds comes first. Outside metals each face has its own zero, its vacuum level, so a change of binding energy between faces includes that of their potentials, and spectra wouldn't show it as it stands. Members can differ in their site and coverage, and their own records have the known errors."], "members": [{"member": "bare GaN(10-10)", "note": "2p3/2 of surface Ga bonded to 3 N, and to F of the species; its sort is unchecked against measurements", "r²SCAN": 0.46, "HSE06": 0.53, "PBEsol": 0.42}, {"member": "bare wurtzite ZnO(10-10)", "note": "2p3/2 of surface Zn bonded to 3 O, and to F of the species; its sort is unchecked against measurements", "r²SCAN": 0.76, "HSE06": 0.85, "PBEsol": 0.68}], "agreement": {"margin": 0.1, "all methods": {"on_each_member's_sign": {"agree": 2, "disagree": 0}, "on_each_pair's_order": {"agree": 1, "disagree": 0}}, "HSE06 against r²SCAN": {"on_each_member's_sign": {"agree": 2, "disagree": 0}, "on_each_pair's_order": {"agree": 1, "disagree": 0}, "mean_difference": 0.08, "mean_absolute_difference_as_percent_of_the_mean_size": 13.1, "mean_absolute_difference_in_changes_between_members_as_percent_of_their_mean_size": 6.7}, "PBEsol against r²SCAN": {"on_each_member's_sign": {"agree": 2, "disagree": 0}, "on_each_pair's_order": {"agree": 1, "disagree": 0}, "mean_difference": -0.06, "mean_absolute_difference_as_percent_of_the_mean_size": 9.8, "mean_absolute_difference_in_changes_between_members_as_percent_of_their_mean_size": 13.3}}}]}